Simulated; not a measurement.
{"formula": "K2InVCl6", "space_group": "P-1", "property": "relaxed structure and formation energy", "method": {"name": "r²SCAN+U+rVV10 (U = 1 eV on V)", "program": "dft", "known_error": "On oxides and halides with a U in our tests, it missed measured formation enthalpies by 0.03 eV per atom and volumes by 2% on average. Its competing phases and elements may have used any of our builds. Put on one zero, their energies agreed within 0.13 meV per atom in nine of ten, but about one magnetic run in fifty ended in another state."}, "notes": ["A learned potential took the relaxation's first steps, and DFT finished it. No distortion of lower symmetry was looked for, except any that an order of spins or orbitals brings, so the crystal may be unstable against one.", "The hull is built from a list of measured and predicted phases of these elements, in the same method. Most of those were relaxed by a learned potential and then loosely by DFT, which in a few left the potential's cell as it was.", "The energies of the metals with a U, and of O₂, F₂ and Cl₂, each have a shift that is fitted to measured formation enthalpies.", "A label such as Cl1 counts that element's sites, in the structure's order.", "The formation energy is relative to bcc K, fcc In, V's fitted energy and Cl₂'s fitted energy.", "Our list of phases has no other structure of this formula, so none was compared.", "Its gap is called direct or indirect in the zone of the magnetic cell, which is twice as large as the crystal's primitive cell and folds its bands.", "In our tests on five chlorides and bromides, the gap in r²SCAN with a U was up to 1.5 eV too narrow.", "r²SCAN+U+rVV10 can choose the wrong magnetic order, or give one to a crystal that really has none.", "With a U, an order of the d orbitals can distort a crystal far more than it really does."], "caution": "Some of these results are doubtful; see the notes after them.", "values": {"formation_energy_eV_per_atom": -1.681, "energy_above_hull_meV_per_atom": 113, "band_gap_eV": 0.79, "gap_is_direct": false, "least_direct_gap_eV": 0.8, "density_g_per_cm3": 2.74, "volume_Å3_per_atom": 27.71, "magnetic_order": "antiferromagnetic", "kind_of_order_is_decided_in_this_method": true, "net_moment_μB_per_formula_unit": 0.0, "dimensions_of_bonding": 3, "is_polar": false, "nearest_neighbours_Å": {"V–Cl": 2.35, "In–Cl": 2.97, "K–Cl": 3.13}, "neighbours": {"K": "8 Cl at 3.13 to 3.80 Å [1 more Cl at 4.29 Å]", "In": "6 Cl (2 at 2.97, 2 at 2.98 and 2 at 3.06 Å) [InCl₆ octahedron, angles 77 to 103°]", "V": "6 Cl (2 at 2.35, 2 at 2.41 and 2 at 2.44 Å) [VCl₆ octahedron]", "Cl1": "1 V at 2.44 Å, 1 In at 2.98 Å and 3 K (1 at 3.13, 1 at 3.38 and 1 at 3.45 Å)", "Cl2": "1 V at 2.35 Å, 1 In at 2.97 Å and 2 K at 3.16 and 3.20 Å", "Cl3": "1 V at 2.41 Å, 1 In at 3.06 Å and 3 K (1 at 3.19, 1 at 3.46 and 1 at 3.80 Å)"}, "lowest_mixture_of_other_formulas": [{"formula": "KInCl3", "space_group": "P-3", "share_of_atoms": 0.5, "formation_energy_eV_per_atom": -1.691, "structure_is_by_analogy": true}, {"formula": "KVCl3", "space_group": "Pnma", "share_of_atoms": 0.5, "formation_energy_eV_per_atom": -1.897, "structure_is_by_analogy": true}], "energy_above_that_mixture_meV_per_atom": 113}, "structure": {"cell": {"a": 6.776, "b": 7.091, "c": 7.508, "alpha": 93.6, "beta": 116.08, "gamma": 115.76}, "sites": [["K", "2i", 0.4639, 0.224, 0.7266], ["In", "1a", 0, 0, 0], ["V", "1g", 0, 0.5, 0.5], ["Cl", "2i", 0.072, 0.7942, 0.3408], ["Cl", "2i", 0.1725, 0.3682, 0.3478], ["Cl", "2i", 0.4183, 0.7354, 0.8075]], "relaxed_in": "r²SCAN+U+rVV10 (U = 1 eV on V)", "before_relaxation": {"source": "a calculated one from the Alexandria database", "space_group": "R-3", "cell": {"a": 7.672, "c": 17.559}, "sites": [["K", "6c", 0, 0, 0.2686], ["In", "3a", 0, 0, 0], ["V", "3b", 0, 0, 0.5], ["Cl", "18f", 0.0465, 0.2771, 0.5788]]}}, "notes_on_the_results": {"notes": ["The crystal's relaxation began in space group R-3 with 10 atoms in the primitive cell, and didn't keep that symmetry.", "Through its 6 Cl, In shares corners with 6 V. Through its 6 Cl, V shares corners with 6 In. That count leaves out K.", "Occupations of the d shells' natural orbitals, out of 1 for each spin, with U = 1 eV on V: V, majority 0.99 × 2, 0.34, 0.25, 0.17 and minority 0.24, 0.21, 0.09, 0.06 × 2.", "The electrons with a U may settle in several states, and this is the lowest that a search found in this cell. The orbitals with a U have less symmetry than the starting structure, and the atoms were free to follow."]}, "run_times": {"relaxation_and_ground_state": ["The learned potential PET-OMat, first guess at the structure, which DFT may not use (10 atoms): 8 s on 4 vCPUs (AMD EPYC).", "r²SCAN+U+rVV10 single point (10 atoms, 50 k-points, spin-polarised): 59 s on 4 vCPUs (Intel Xeon).", "r²SCAN+U+rVV10 search for the lowest filling of the orbitals, 3 runs (spin-polarised, light settings): from 64 s (10 atoms, 12 k-points) to 7.4 min (20 atoms, 6 k-points) on 4 vCPUs, summing to 13 min.", "r²SCAN+U+rVV10 single point, 7 runs (10 atoms): from 8 s (48 k-points, light settings) to 58 s (50 k-points, spin-polarised) on 4 vCPUs, summing to 2.8 min.", "r²SCAN+U+rVV10 single point, 18 runs (spin-polarised): from 9 s (20 atoms, 24 k-points, light settings) to 40 s (10 atoms, 192 k-points) on 16 vCPUs, summing to 4.8 min.", "r²SCAN+U+rVV10 relaxation, 9 runs (spin-polarised): from 25 s (10 atoms, 80 k-points, 2 steps) to 93 s (20 atoms, 72 k-points, 2 steps) on 16 vCPUs (Intel Xeon), summing to 9.0 min.", "r²SCAN+U+rVV10 single point with band energies, 2 runs (20 atoms, 72 k-points, spin-polarised): 53 s (bands at 22 k-points) and 3.0 min (bands at 142 k-points) on 16 vCPUs (Intel Xeon).", "Together these used 5.9 vCPU-hours."]}}